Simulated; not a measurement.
{"formula": "La6CoRu2", "space_group": "P2_1/c", "property": "relaxed structure and formation energy", "method": {"name": "r²SCAN", "program": "dft", "known_error": "On alloys and other crystals with few anions or none in our tests, it missed measured formation enthalpies by 0.05 eV per atom and volumes by 1.5% on average. Its competing phases and elements may have used any of our builds. Put on one zero, their energies agreed within 0.13 meV per atom in nine of ten, but about one magnetic run in fifty ended in another state."}, "notes": ["The hull is built from a list of measured and predicted phases of these elements, in the same method. Most of those were relaxed by a learned potential and then loosely by DFT, which in a few left the potential's cell as it was.", "In our tests the cohesive energies of 22 transition metals missed by 0.4 eV per atom on average, and a compound carries its elements' errors in proportion.", "The states at the Fermi level are averaged over about 0.1 eV.", "A label such as La1 counts that element's sites, in the structure's order.", "The formation energy is relative to double hcp La, ferromagnetic fcc Co (lower in r²SCAN than its usual form) and hcp Ru.", "Our list of phases has no other structure of this formula, so none was compared.", "r²SCAN puts the magnetic metals Cr, Fe and Co too low in energy beside many of their compounds, so one that has been made can seem unstable, most of all where that element is among its competing phases. In our tests, the formation energies of CoSb, Co₂P, Zr₂Co, HfCo₂, FeGe, FeSi and Cr₃Si lay about 0.1 to 0.2 eV per atom above measured ones, but those of Pt's alloys with Cr or Fe (CrPt₃, FePt, FePt₃ and Fe₃Pt) lay about as far below."], "caution": "Some of these results are doubtful; see the notes after them.", "values": {"formation_energy_eV_per_atom": -0.164, "energy_above_hull_meV_per_atom": 78, "cohesive_energy_eV_per_atom": 4.71, "band_gap_eV": 0.0, "states_at_fermi_level_per_eV_per_atom": 0.79, "unenhanced_sommerfeld_coefficient_mJ_per_K2_per_mol_of_atoms": 1.86, "density_g_per_cm3": 6.87, "volume_Å3_per_atom": 29.38, "magnetic_order": "none", "dimensions_of_bonding": 3, "is_polar": false, "nearest_neighbours_Å": {"La–Ru": 2.58, "La–Co": 2.6}, "neighbours": {"La1": "2 Ru at 2.58 and 2.88 Å, 1 Co at 2.92 Å and 10 La at 3.86 to 4.01 Å", "La2": "3 Ru (1 at 2.74, 1 at 3.42 and 1 at 3.50 Å), 1 Co at 2.77 Å and 10 La at 3.64 to 4.02 Å", "La3": "1 Co at 2.60 Å, 2 Ru at 3.03 and 3.20 Å and 10 La at 3.64 to 4.02 Å [1 more Ru at 3.89 Å]", "Co": "6 La (2 at 2.60, 2 at 2.77 and 2 at 2.92 Å) [octahedron, uneven bonds, angles 85 to 95°]", "Ru": "7 La at 2.58 to 3.50 Å"}, "shortest_distances_of_other_pairs_Å": {"Co–Ru": 3.88}, "lowest_mixture_of_other_formulas": [{"formula": "La2Ru", "space_group": "Pnma", "share_of_atoms": 0.5, "formation_energy_eV_per_atom": -0.319, "structure_is_from": "OQMD"}, {"formula": "La4Ru", "space_group": "I4_1/amd", "share_of_atoms": 0.278, "formation_energy_eV_per_atom": -0.244, "structure_is_from": "Alexandria"}, {"formula": "LaCo", "space_group": "P6_3/mmc", "share_of_atoms": 0.222, "formation_energy_eV_per_atom": -0.07, "structure_is_from": "our own calculations"}], "energy_above_that_mixture_meV_per_atom": 78}, "structure": {"cell": {"a": 6.843, "b": 7.462, "c": 12.371, "beta": 123.16}, "sites": [["La", "4e", 0.0761, 0.0711, 0.2525], ["La", "4e", 0.2434, 0.679, 0.0743], ["La", "4e", 0.3892, 0.1632, 0.0749], ["Co", "2a", 0, 0, 0], ["Ru", "4e", 0.2371, 0.0853, 0.7258]], "relaxed_in": "r²SCAN", "before_relaxation": {"source": "a calculated one from the Alexandria database", "space_group": "P2_1/c", "cell": {"a": 6.849, "b": 7.417, "c": 12.231, "beta": 122.73}, "sites": [["La", "4e", 0.082, 0.0678, 0.2471], ["La", "4e", 0.2527, 0.6835, 0.08], ["La", "4e", 0.392, 0.174, 0.0669], ["Co", "2a", 0, 0, 0], ["Ru", "4e", 0.2947, 0.0986, 0.7627]]}}, "notes_on_the_results": {"notes": ["DFT reaches this structure both by itself and after a learned potential has taken the relaxation's first steps. No distortion of lower symmetry was looked for, except any that an order of spins or orbitals brings, so the crystal may be unstable against one.", "The crystal's relaxation moved far from the starting structure.", "No lower state came from starting with parallel spins."]}, "run_times": {"relaxation_and_ground_state": ["The learned potential PET-OMat, first guess at the structure, which DFT may not use (18 atoms): 11 s on 4 vCPUs (AMD EPYC).", "r²SCAN single point, 2 runs (18 atoms, 24 k-points, spin-polarised): 2.0 to 2.1 min each on 4 vCPUs (Intel Xeon).", "r²SCAN single point, 4 runs (18 atoms): from 18 s to 1.8 min (both of those: 75 k-points, spin-polarised, light settings) on 16 vCPUs (Intel Xeon), summing to 3.4 min.", "r²SCAN relaxation, 2 runs (18 atoms): 61 s (36 k-points, 9 steps) and 82 s (72 k-points, 8 steps) on 16 vCPUs (Intel Xeon).", "r²SCAN single point with band energies (18 atoms, 90 k-points, bands at 160 k-points): 94 s on 16 vCPUs (Intel Xeon).", "Together these used 2.3 vCPU-hours."]}}